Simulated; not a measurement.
{"fragment": "CH2C(CH2)NH2", "formula": "C3H6N", "face": "NiSi₂(111)", "about": "Part of a network of reactions for the thermal atomic layer deposition of NiSi2 on itself. The slab was cut from the crystal at rev-vdW-DF2's lattice (a = 5.437 Å), and is 10.9 Å thick, with its lowest 50% of atoms held and Si outermost. In rev-vdW-DF2 it had the lowest surface energy of 18 endings of 9 low-index faces that aren't polar, each in its smallest cell, at chemical potentials midway between those of the film's equilibria with its two neighbouring solids. In rev-vdW-DF2's tests of this slab with Cl, CO and an adatom, a finer k-mesh than the energies' moved an energy of adsorption by up to 0.02 eV (2.5%), a wider cell (where the site was the same) by 0.009 eV (1.1%), and more held layers by 0.01 eV (1.2%), where the percentages are of those energies' mean size.", "method": "Plane-wave PAW DFT. rev-vdW-DF2 made the structures and vibrations, from starts that learned potentials proposed, and r²SCAN+rVV10, optB88-vdW and RPBE are single points on those structures. optB88-vdW is close kin to rev-vdW-DF2, so their agreement shows little, and RPBE has no dispersion, so it binds large fragments too weakly. A star marks what is adsorbed. Each fragment is alone in its cell on a clean face, where a film that grows is crowded and rough. Energies are electronic, with no zero-point energy unless they say so. The slab is Ni36Si72, with its lowest 54 atoms held, in a cell of 1.15 nm² by 27.5 Å, with a dipole correction. Its k-mesh is 2×2 shifted for structures and 3×3 shifted for energies, which are extrapolated from a Gaussian smearing of 0.2 eV. Each energy had a search for lower electronic states. rev-vdW-DF2's also tested for a magnet, and the other methods have spin only where it found one. Free molecules and solids were relaxed in rev-vdW-DF2 too, in cells and meshes of their own, and each method has one cutoff for them and the slab. Atoms count as bonded within 1.22 times the sum of their covalent radii plus 0.1 Å, and hollows of different stacking aren't told apart. Wavenumbers are with the slab held still, so by the reduced mass the stretch of a bond to one of its atoms is too low, by up to about half where that atom is much the lighter.", "search": "The learned potential PET-MAD relaxed 112 starts, which were made by docking it at random sites. It then tried 64 changes to the lowest. Another learned potential relaxed 144 more starts. DFT relaxed 2 of the proposed structures.", "known_errors": ["Against 9 binding energies of H, O and small molecules on Ru, Rh and Ir, derived from measurements, the mean absolute error was 0.33 eV (29% of the mean size) in rev-vdW-DF2, 0.49 (43%) in r²SCAN+rVV10, 0.33 (29%) in optB88-vdW and 0.29 (25%) in RPBE. In rev-vdW-DF2, all of them were too strong. RPBE's error is mostly that of NH₃ and two alkanes, which it binds too weakly or not at all. In rev-vdW-DF2, 7 differences between them of over 0.2 eV (0.61 on average) were 25% off, and 100% had the right sign. So rev-vdW-DF2 missed our pass mark (0.2 eV and 25%, with differences under 50% off and 85% right in sign). Trends between faces are barely tested. No measured case had a halogen, a precursor or a large ligand, or was on Mo or a compound.", "A random 75 early fragments were searched again, about three times as hard and from another seed. In rev-vdW-DF2 that found a state over 0.1 eV lower (3% of a mean formation energy) in 6 of them, by at most 0.8 eV. The larger ones among them had had about 50 to 65 starts on PET-MAD, where later ones have 112."], "first_starts_that_became_something_else_on_PET-MAD": {"cyclo[C(NH2)CH2CH2]*": 1}, "formation_energy_eV": {"reaction": "3 CH4(g) + NH3(g) → CH2C(CH2)NH2* + 4.5 H2(g)", "rev-vdW-DF2": 2.12, "r²SCAN+rVV10": 2.31, "optB88-vdW": 2.08, "RPBE": 3.39, "range": "1.31 eV, 53% of their mean size (0.23 eV without RPBE)", "signs": "agree"}, "in_rev-vdW-DF2": {"bonded": "C to 1 Si (×2)", "bonds_to_the_slab_Å": {"C1–Si(s)": [2.03], "C5–Si(s)": [2.03]}, "own_bonds_Å": {"C1–C4": 1.46, "C4–C5": 1.46, "C4–N8": 1.34}, "bader_charge_e": -0.58, "bader_charges_e": {"C1": -0.48, "C4": 0.52, "C5": -0.48, "N8": -1.14}, "work_function_eV": {"clean": 4.74, "with_it": 3.71}, "largest_move_of_a_slab_atom_Å": 0.19, "wavenumbers_cm-1": "103 113 153 164 345 368 404 473 509 571 676 728 750 864 951 1030 1038 1051 1082 1343 1404 1415 1449 1605 2970 2975 3040 3040 3407 3524", "poses_and_their_eV_above_it_on_the_structures_mesh": [["C to 1 Si (×2)", 0.0], ["C to 1 Si (×2)", 0.1]], "structure_Å": "C1 0.00 0.00 1.99; H2 -0.02 1.08 2.17; H3 0.82 -0.47 2.55; C4 -1.29 -0.64 2.24; C5 -2.58 0.00 1.99; H6 -3.40 -0.48 2.54; H7 -2.57 1.08 2.17; N8 -1.29 -1.92 2.62; H9 -0.42 -2.46 2.60; H10 -2.15 -2.46 2.60; Si(s) 0.54 -0.12 0.04; Si(s) -3.11 -0.12 0.04"}, "run_times": ["a search for a fragment's poses with the learned potential PET-MAD (118 atoms): 1,293 s on 16 vCPUs (Intel Xeon).", "relaxations with a learned potential, and not DFT (118 atoms): 25 s on one shared H100.", "rev-vdW-DF2 relaxation of a slab, 3 runs (108 to 118 atoms): 33 to 92 s each on 16 vCPUs (AMD EPYC).", "rev-vdW-DF2 single point on a slab, with a search for lower electronic states, 3 runs (108 to 118 atoms): 26 to 618 s each on 16 vCPUs (AMD EPYC, Intel Xeon).", "r²SCAN+rVV10 single point on a slab, with a search for lower electronic states, 2 runs (108 to 118 atoms): 128 to 560 s each on 16 vCPUs (AMD EPYC, Intel Xeon).", "optB88-vdW single point on a slab, with a search for lower electronic states, 2 runs (108 to 118 atoms): 46 to 47 s each on 16 vCPUs (AMD EPYC).", "RPBE single point on a slab, with a search for lower electronic states, 2 runs (108 to 118 atoms): 45 to 91 s each on 16 vCPUs (AMD EPYC, Intel Xeon).", "rev-vdW-DF2 force constants of an adsorbate by finite differences in the DFT code, 2 runs (118 atoms): 439 to 534 s each on 16 vCPUs (AMD EPYC)."]}